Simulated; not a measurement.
{"formula": "Cs2HgO2", "space_group": "I4/mmm", "property": "Seebeck coefficient against doping and temperature", "of": {"carriers": "electrons"}, "method": {"name": "Boltzmann equation at a constant relaxation time, on HSE06's bands with spin–orbit coupling, as our own script fitted them to its levels and r²SCAN's", "program": "The DFT code and BoltzTraP2 26.3.1", "known_error": "In our only tests with gaps over 1 eV in r²SCAN, on three oxides and TiCoSb, whose gaps reach 2.2 eV, it fell short of all 14 measured coefficients, typically by a third."}, "notes": ["BoltzTraP2 interpolated the bands from 233 k-points that symmetry leaves distinct, and misses further points near the edges by about 2 meV.", "Each mass is that of one parabolic band with as many electrons and the same conductivity or Seebeck coefficient.", "The values without an axis are for grains of all orientations side by side.", "While one sign of carrier conducts, the coefficient depends on how the relaxation time changes with energy, and not on its length. The second set of values has scattering in proportion to the density of states, which in doped crystals missed measurements by more, nearly always falling short, and sometimes had the wrong sign.", "Doping only moves the Fermi level in the static crystal's bands, which is crude at 10²¹ per cm³. Phonon drag and polarons are left out, and whether the crystal can be so doped or so heated isn't calculated.", "The remaining notes are on the crystal's structure and ground state.", "The gap in r²SCAN+rVV10 is typically 20 to 30% too narrow, by our tests."], "caution": "Some of these results are doubtful; see the notes after them.", "structure": {"cell": {"a": 4.347, "c": 14.501}, "sites": [["Cs", "4e", 0, 0, 0.3355], ["Hg", "2a", 0, 0, 0], ["O", "4e", 0, 0, 0.1354]], "relaxed_in": "r²SCAN+rVV10", "starting_structure": "a measured one from the Crystallography Open Database"}, "values": {"net_doping_per_cm3": [1e+18, 1e+19, 1e+20, 1e+21], "seebeck_coefficient_microvolt_per_K": {"300 K": [-622, -424, -234, -95], "600 K": [-729, -531, -335, -158], "900 K": [-780, -581, -384, -194]}, "seebeck_coefficient_with_scattering_by_density_of_states_microvolt_per_K": {"300 K": [-554, -357, -169, -34], "600 K": [-656, -458, -263, -104], "900 K": [-730, -532, -336, -166]}, "seebeck_coefficient_by_axis_microvolt_per_K": {"a": {"300 K": [-628, -430, -240, -101], "600 K": [-734, -536, -340, -160], "900 K": [-780, -582, -384, -191]}, "c": {"300 K": [-615, -417, -227, -87], "600 K": [-722, -524, -328, -155], "900 K": [-779, -581, -384, -197]}}, "conductivity_over_relaxation_time_1e18_per_ohm_m_s": {"300 K": [0.029, 0.29, 2.9, 24], "600 K": [0.024, 0.24, 2.4, 22], "900 K": [0.021, 0.21, 2.1, 19]}, "conductivity_over_relaxation_time_by_axis_1e18_per_ohm_m_s": {"a": {"300 K": [0.024, 0.24, 2.4, 21], "600 K": [0.021, 0.21, 2.1, 19], "900 K": [0.018, 0.18, 1.8, 17]}, "c": {"300 K": [0.04, 0.4, 3.9, 30], "600 K": [0.031, 0.31, 3.1, 27], "900 K": [0.027, 0.27, 2.6, 24]}}, "fermi_level_above_the_conduction_band_bottom_eV": {"300 K": [-0.12, -0.06, 0.0, 0.11], "600 K": [-0.31, -0.19, -0.06, 0.08], "900 K": [-0.52, -0.34, -0.16, 0.04]}, "conductivity_mass_in_electron_masses": {"300 K": [0.96, 0.96, 0.98, 1.2], "600 K": [1.2, 1.2, 1.2, 1.3], "900 K": [1.3, 1.3, 1.4, 1.5]}, "seebeck_mass_in_electron_masses": {"300 K": [2.7, 2.7, 2.8, 3.4], "600 K": [3.1, 3.1, 3.1, 3.3], "900 K": [3.1, 3.1, 3.1, 3.0]}, "highest_power_factor_over_relaxation_time_1e10_W_per_m_K2_s": {"300 K": 22, "600 K": 54, "900 K": 73}, "doping_at_that_power_factor_per_cm3": {"300 K": 9e+20, "600 K": 1e+21, "900 K": 1e+21}, "seebeck_coefficient_at_that_power_factor_microvolt_per_K": {"300 K": -98, "600 K": -158, "900 K": -194}, "with_a_coefficient_of_at_least_100_microvolt_per_K": {"highest_power_factor_over_relaxation_time_1e10_W_per_m_K2_s": {"300 K": 22}, "doping_at_that_power_factor_per_cm3": {"300 K": 9e+20}, "seebeck_coefficient_at_that_power_factor_microvolt_per_K": {"300 K": -101}}, "gap_of_these_bands_eV": 3.42}, "ground_state": {"method": "r²SCAN+rVV10", "program": "dft", "energy_above_hull_meV_per_atom": 0, "magnetic_order": "none"}, "notes_on_the_results": {"notes": ["The bands are r²SCAN's, corrected by a fit to HSE06's own levels at 48 k-points. Near the edges the fit misses a point that is left out of it by about 1 meV, on average.", "The bands have a gap of 3.42 eV, against a gap of 2.51 eV in r²SCAN with spin–orbit coupling.", "Within 0.3 eV of their bottom, the conduction bands have minima at a point near k = (0.44, 0, 0.01) (4 valleys), at the zone-boundary point k = (0.5, 0.5, 0) (2 valleys, 0.10 eV higher) and at Γ (one valley, 0.25 eV higher). Here k is in the reciprocal axes of the conventional cell. Valleys with a barrier of under 15 meV between them count as one.", "The highest power factor is sought among the dopings of 10¹⁷ to 10²¹ per cm³ that give the coefficient the carriers' own sign, and leave the Fermi level within 0.5 eV of the gap. At 600 and 900 K it is still rising at one of those limits. At 300 K its coefficient is under 100 μV/K in size, so the carriers' own conduction of heat would leave a poor thermoelectric."]}, "run_times": {"this_property": ["r²SCAN single point, 2 runs (5 atoms): 4 s (64 k-points) and 6 s (288 k-points) on 4 vCPUs (AMD EPYC).", "r²SCAN single point with band energies, 2 runs (5 atoms, 64 k-points): 6 s (bands at 11 k-points) and 7 s (bands at 54 k-points) on 4 vCPUs (AMD EPYC).", "r²SCAN+SOC single point with band energies, 3 runs (5 atoms, 64 k-points): from 8 s (bands at 12 k-points) to 14 s (bands at 38 k-points) on 4 vCPUs (AMD EPYC), summing to 30 s.", "r²SCAN+SOC single point with band energies, 2 runs (5 atoms, 64 k-points): 5 s (bands at 72 k-points) and 14 s (bands at 170 k-points) on 16 vCPUs (AMD EPYC).", "Gaussian-process model of a hybrid's correction to the bands, 3 runs: 1 s each on 4 vCPUs (Intel Xeon), summing to 3 s.", "HSE06+SOC single point with band energies, 2 runs (5 atoms, 75 k-points, light settings): 38 s (bands at 16 k-points) and 47 s (bands at 20 k-points) on 16 vCPUs (AMD EPYC).", "BoltzTraP2, band interpolation and Boltzmann transport (5 atoms, 6 bands, 233 irreducible k-points): 4 s on 4 vCPUs (AMD EPYC).", "BoltzTraP2, band interpolation and search for valleys (5 atoms, 6 bands, 233 irreducible k-points): 3 s on 4 vCPUs (AMD EPYC).", "Together these used 32 vCPU-minutes."]}}